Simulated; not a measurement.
{"conductor": "Al3Sc (L12)", "boundary": "Σ11 (113)[1-10] symmetric tilt boundary", "disorientation_deg": 50.5, "guest": "Mo in place of Sc", "series": ["The resistance that guests add to the Σ11 (113)[1-10] symmetric tilt boundary of Al3Sc (L12)", "The resistance that Mo adds to conductors' grain boundaries"], "method": "Landauer transmission at zero bias between two semi-infinite perfect crystals, from plane-wave PAW DFT in our DFT code, in r²SCAN, PBEsol and LAK (the meta-GGA of Lebeda, Aschebrock and Kümmel), all on one structure. The junction's potential comes from a slab of 156 atoms, with about 15 Å or more of each crystal, k-points that span 38 Å or more, a Gaussian smearing of 0.1 eV and no search for lower electronic states. Each crystal's potential comes from a bulk run of its own. The plane waves fade out smoothly around 450 eV in r²SCAN, 300 eV in PBEsol and 570 eV in LAK. The conductance per area, G, is averaged over the electrons' energies at 300 K, with the atoms at rest, and is summed over 575 inequivalent k-points in r²SCAN, which the program refined. With G₁ and G₂ the perfect crystals' ballistic conductances, the specific resistance is 1/G − (1/G₁ + 1/G₂)/2, a formula that takes the arriving electrons' directions to be randomised. 1 fΩ m² is 10⁻¹⁵ Ω m². Those sizes and methods are of the cell with 1.81 guests per nm². The clean boundary has the same cutoffs, in its own repeat.", "structure_found_by": "The clean boundary is flat, ordered and at 0 K. 1,468 trials on interatomic potentials, ranked by the learned potential PET-MAD, proposed its forms, at the crystal's own composition. r²SCAN relaxed the best in a periodic bicrystal, whose boundaries are about 14 Å apart, and this is the lowest that ended soundly, or the simplest that ties with it. It was then set between two perfect crystals at r²SCAN's lattice, which were held at the offset of that bicrystal's grains, and r²SCAN relaxed the 19 Å between them again, in a slab with about 7 Å or more of each. At 0.9 guests per nm², a learned potential proposed the guest's sites, r²SCAN relaxed 4 of them, and the lowest sound one was taken. Each denser cell starts from that site in a smaller repeat, with no new search, so it needn't be the lowest form at its coverage, and whether it would form wasn't calculated. Every cell was relaxed as a bicrystal with guests at one of its two boundaries, whose grains could part and slide, and then between perfect crystals as the clean one was. The guests are an ordered array, and not a random one. The dilute guest had no moment over 0.1 μB, so no cell has spin.", "tests": "On 15 ordered grain boundaries in 11 conductors, 25 Å of each crystal in the slab changed the resistance by at most 0.5%. Relaxing a region about 10 Å thicker around each of those boundaries changed its resistance by at most 2%. As a second code, SIESTA with TBtrans repeated 200 of our smaller ordered boundaries in PBEsol, on the same structures and by the same formula. Of those, 95 had a guest, and 183 were drawn at random. It gave no result on 2 more. Our DFT code's whole resistance differed from SIESTA's by a median 1.3%, and by at most 20%. In seven null tests, in which the guest was the host's own atom in a shaken supercell, the resistance came within 1.5% of the clean boundary's, and our margin for a real change is twice that. Without the refined run, what the guests add in the main method moved by a median 0.2% of the clean boundary's resistance, and by at most 3%, in 51 cells of 19 cases. A null test at copper's coherent twin was then 3.6% off, so without that run the margin is 7% at a boundary that reflects under a tenth.", "lab_check": "We found no usable measurement of what a known amount of an impurity adds to a boundary's resistance. On elemental metals' clean boundaries this method missed its lab check, as in earlier studies, since real polycrystals resisted up to several times as much.", "the_dilute_site": {"about": "In r²SCAN, PBEsol and RPBE, on r²SCAN's structures, scaled to each method's lattice, at a fixed length and at 0 K. A negative energy favours the boundary over the guest's lowest such site in the bulk. In 20 tests, twice the area moved such an energy by about 0.04 eV on average (3 to 6% of the mean size), and by 0.2 eV at most. The lab check above isn't of these energies.", "sort": "in place of Sc", "distance_from_the_boundary's_plane_A": 1.64, "segregation_energy_eV": {"r²SCAN": -0.83, "PBEsol": -0.76, "RPBE": -0.75}}, "by_coverage": [{"guests_per_nm2": 0.9, "guests'_spacing_along_their_rows_and_between_those_A": [10.0, 11.1], "doubts": ["Some of these results are doubtful; see the notes after them."], "results": {"r²SCAN": {"specific_resistance_fOhm_m2": 1.77, "conductance_per_fOhm_m2": 0.2844, "perfect_crystal's_ballistic_conductance_per_fOhm_m2": 0.572, "percent_of_channels_reflected": 50.3, "program's_estimate_of_the_k_sum's_error_in_the_conductance_percent": 0.9}, "PBEsol": {"specific_resistance_fOhm_m2": 1.75, "conductance_per_fOhm_m2": 0.2865, "perfect_crystal's_ballistic_conductance_per_fOhm_m2": 0.575, "percent_of_channels_reflected": 50.2, "program's_estimate_of_the_k_sum's_error_in_the_conductance_percent": 0.8}, "LAK": {"specific_resistance_fOhm_m2": 1.79, "conductance_per_fOhm_m2": 0.2821, "perfect_crystal's_ballistic_conductance_per_fOhm_m2": 0.571, "percent_of_channels_reflected": 50.6, "program's_estimate_of_the_k_sum's_error_in_the_conductance_percent": 0.8}}, "clean_boundary's_specific_resistance_fOhm_m2": {"r²SCAN": 1.74, "PBEsol": 1.71, "LAK": 1.78}, "added_resistance_fOhm_m2": {"r²SCAN": 0.03, "PBEsol": 0.04, "LAK": 0.02}, "added_as_percent_of_the_clean": {"r²SCAN": 2, "PBEsol": 2, "LAK": 1}, "agreement": "The change is within our margin of 3% in every method.", "in_r²SCAN": {"guest's_neighbours_within_1.25_times_its_shortest_bonds_A": {"Al": [2.65, 2.65, 2.7, 2.76, 2.76, 2.8, 2.8, 3.0, 3.0, 3.17], "Sc": [2.94]}, "widening_over_the_clean_boundary_A": -0.05, "grains'_slide_from_the_start_A": 0.02, "largest_change_in_a_distance_under_3.5_A_from_the_start_A": 0.01, "guest's_Bader_charge_e": -1.9}, "notes_on_the_results": {"doubts": ["In r²SCAN and PBEsol and LAK this cell or the clean one lacks the second, refined self-consistent run, so their difference is less sure."]}}, {"guests_per_nm2": 1.81, "guests'_spacing_along_their_rows_and_between_those_A": [5.8, 9.6], "doubts": ["Some of these results are doubtful; see the notes after them."], "results": {"r²SCAN": {"specific_resistance_fOhm_m2": 1.62, "conductance_per_fOhm_m2": 0.2968, "perfect_crystal's_ballistic_conductance_per_fOhm_m2": 0.573, "percent_of_channels_reflected": 48.2, "program's_estimate_of_the_k_sum's_error_in_the_conductance_percent": 0.6}, "PBEsol": {"specific_resistance_fOhm_m2": 1.61, "conductance_per_fOhm_m2": 0.2983, "perfect_crystal's_ballistic_conductance_per_fOhm_m2": 0.575, "percent_of_channels_reflected": 48.1, "program's_estimate_of_the_k_sum's_error_in_the_conductance_percent": 0.7}, "LAK": {"specific_resistance_fOhm_m2": 1.64, "conductance_per_fOhm_m2": 0.2946, "perfect_crystal's_ballistic_conductance_per_fOhm_m2": 0.571, "percent_of_channels_reflected": 48.4, "program's_estimate_of_the_k_sum's_error_in_the_conductance_percent": 0.7}}, "clean_boundary's_specific_resistance_fOhm_m2": {"r²SCAN": 1.74, "PBEsol": 1.71, "LAK": 1.78}, "added_resistance_fOhm_m2": {"r²SCAN": -0.12, "PBEsol": -0.1, "LAK": -0.13}, "added_as_percent_of_the_clean": {"r²SCAN": -7, "PBEsol": -6, "LAK": -8}, "agreement": "All 3 methods with a value have it lower the resistance, by 6% to 8%.", "in_r²SCAN": {"guest's_neighbours_within_1.25_times_its_shortest_bonds_A": {"Al": [2.64, 2.64, 2.69, 2.76, 2.76, 2.91, 2.91, 2.95, 2.95, 3.21], "Sc": [2.92]}, "widening_over_the_clean_boundary_A": -0.1, "grains'_slide_from_the_start_A": 0.11, "largest_change_in_a_distance_under_3.5_A_from_the_start_A": 0.11, "guest's_Bader_charge_e": -1.79}, "notes_on_the_results": {"doubts": ["In r²SCAN and PBEsol and LAK this cell or the clean one lacks the second, refined self-consistent run, so their difference is less sure."]}}], "the_boundary": {"about": "In r²SCAN, for the clean boundary in the periodic bicrystal. A bond joins unlike atoms within 3.61 Å. An atom is disturbed if its neighbours lie, as a root mean square, over a tenth of the shortest bond from their places in either grain.", "lattice_constants_A": [4.087, 4.087, 4.087], "energy_J_m2": 0.538, "excess_volume_A3_per_A2": 0.29, "repeat's_area_A2": 55.4, "the_boundary's_plane_is": "a mirror", "disturbed_atoms_per_nm2": 21.7, "net_bonds_missing_per_nm2": 7.2, "shortest_distances_A": {"bicrystal": {"Al–Al": 2.71, "Al–Sc": 2.82, "Sc–Sc": 2.94}, "bulk": {"Al–Al": 2.89, "Al–Sc": 2.89, "Sc–Sc": 4.09}}}, "structure_at_1.81_guests_per_nm2": {"guest's_place_among_the_atoms_between_counted_from_0": 24, "repeat_in_the_plane_A": [[5.7793, 0.0, 0.0], [2.8897, 9.584, 0.0]], "lower_crystal": {"fills_the_heights_below_A": 4.459, "vectors_A": [[5.7793, 0.0, 0.0], [2.8897, 9.584, 0.0], [2.8897, 2.6138, 1.2322]], "atoms_A": [["Sc", 4.335, 5.661, 5.075], ["Al", 2.89, 6.096, 7.539], ["Al", 5.78, 6.096, 7.539], ["Al", 4.335, 8.274, 6.307]]}, "atoms_between_A": [["Al", 2.888, 0.863, 5.077], ["Al", 5.783, 0.863, 5.077], ["Al", 7.225, 5.656, 5.087], ["Sc", 4.335, 5.654, 5.082], ["Al", 5.782, 3.474, 6.313], ["Al", 2.889, 3.474, 6.313], ["Al", 4.335, 8.269, 6.311], ["Sc", 7.225, 8.263, 6.31], ["Al", 4.335, 1.296, 7.54], ["Al", 5.78, 6.09, 7.55], ["Al", 2.891, 6.09, 7.551], ["Sc", 1.445, 1.296, 7.553], ["Al", 2.882, 8.694, 8.765], ["Al", 5.788, 8.694, 8.765], ["Sc", 4.335, 3.926, 8.784], ["Al", 1.445, 3.902, 8.801], ["Al", 5.78, 1.754, 9.991], ["Al", 2.89, 1.754, 9.991], ["Sc", 7.225, 6.504, 10.021], ["Al", 4.335, 6.516, 10.042], ["Sc", 4.335, 9.178, 11.191], ["Al", 7.225, 9.163, 11.274], ["Al", 5.761, 4.313, 11.301], ["Al", 2.909, 4.313, 11.301], ["Mo", 4.335, 2.119, 12.17], ["Al", 2.903, 7.027, 12.448], ["Al", 5.767, 7.027, 12.448], ["Al", 1.445, 2.189, 12.517], ["Al", 0.027, 0.091, 13.728], ["Al", 2.863, 0.091, 13.728], ["Al", 4.335, 4.902, 13.764], ["Sc", 7.225, 4.825, 13.799], ["Sc", 4.335, 2.273, 15.086], ["Al", 5.767, 7.092, 15.125], ["Al", 2.904, 7.092, 15.125], ["Al", 1.446, 2.303, 15.247], ["Al", 7.225, 9.217, 16.276], ["Al", 2.902, 4.474, 16.303], ["Al", 5.769, 4.474, 16.303], ["Sc", 4.335, 9.269, 16.354], ["Al", 4.335, 6.631, 17.563], ["Sc", 7.225, 6.626, 17.571], ["Al", 2.906, 1.837, 17.579], ["Al", 5.764, 1.837, 17.579], ["Al", 1.446, 4.003, 18.776], ["Sc", 4.335, 4.02, 18.793], ["Al", 2.889, 8.812, 18.798], ["Al", 5.781, 8.812, 18.798], ["Sc", 1.445, 1.403, 20.04], ["Al", 5.78, 6.195, 20.034], ["Al", 2.89, 6.195, 20.034], ["Al", 4.335, 1.411, 20.05], ["Al", 5.785, 3.587, 21.269], ["Al", 2.885, 3.587, 21.269], ["Al", 4.335, 8.374, 21.268], ["Sc", 7.225, 8.379, 21.264], ["Al", 2.889, 0.972, 22.506], ["Al", 5.781, 0.972, 22.506], ["Al", 7.225, 5.767, 22.5], ["Sc", 4.335, 5.763, 22.502]], "upper_crystal": {"fills_the_heights_above_A": 23.123, "vectors_A": [[-5.7793, 0.0, 0.0], [-2.8897, -9.584, 0.0], [-2.8897, -2.6138, 1.2322]], "atoms_A": [["Sc", 4.335, 10.997, 20.043], ["Al", 5.78, 10.562, 22.507], ["Al", 2.89, 10.562, 22.507], ["Al", 4.335, 8.384, 21.275]]}}, "run_times": ["r²SCAN relaxation between two leads, in our DFT code (108 atoms): 16 s on one H200.", "r²SCAN relaxation of a bicrystal and its third vector, in our DFT code, 4 runs (88 to 176 atoms): 26 to 152 s each on 32 vCPUs (AMD EPYC, AMD EPYC 9755, Intel Xeon).", "r²SCAN relaxation between two leads, in our DFT code (216 atoms): 163 s on 32 vCPUs (AMD EPYC).", "r²SCAN transmission in our DFT code (312 atoms): 364 s on one H100.", "PBEsol transmission in our DFT code (312 atoms): 249 s on one H100.", "LAK transmission in our DFT code (312 atoms): 517 s on one H100.", "r²SCAN transmission in our DFT code, 2 runs (156 atoms): 808 to 1,231 s each on 32 vCPUs (AMD EPYC).", "PBEsol transmission in our DFT code, 2 runs (156 atoms): 1,244 to 1,437 s each on 32 vCPUs (Intel Xeon).", "LAK transmission in our DFT code, 2 runs (156 atoms): 2,196 to 3,235 s each on 32 vCPUs (AMD EPYC 9755, Intel Xeon).", "r²SCAN relaxation between two leads, in our DFT code (108 atoms): 14 s on one H100."]}